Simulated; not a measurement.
{"formula": "Ca2Au15In2", "space_group": "R-3m", "property": "plasma frequency and Fermi velocity", "method": {"name": "r²SCAN", "program": "The DFT code and BoltzTraP2 26.3.1", "known_error": "In our tests on 28 metals, its plasma frequencies missed the measured ones by 13% in the median and were mostly too high, most of all in the magnets Fe and FeSn, at 1.7 and 2.6 times the measured."}, "notes": ["BoltzTraP2 interpolated the bands from 3488 irreducible k-points. The sums over the Fermi surface are at 300 K, without spin–orbit coupling. The plasma frequency is Drude's, unscreened. All electrons are taken to have one mean free path λ, which isn't calculated. Correlations that make electrons heavier are left out."], "values": {"plasma_frequency_eV": 4.43, "rms_fermi_velocity_1e5_m_per_s": 6.49, "resistivity_times_mean_free_path_1e-16_ohm_m2": 17.5, "lowest_plasma_frequency_eV": 4.03, "highest_plasma_frequency_eV": 5.14, "resistivity_times_mean_free_path_along_best_axis_1e-16_ohm_m2": 14.1, "resistivity_times_mean_free_path_along_worst_axis_1e-16_ohm_m2": 19.9}, "structure": {"cell": {"a": 9.647, "c": 14.201}, "sites": [["Ca", "6c", 0, 0, 0.3546], ["Au", "9d", 0.5, 0, 0.5], ["Au", "18f", 0.3268, 0, 0], ["Au", "18h", 0.1634, 0.8366, 0.4939], ["In", "6c", 0, 0, 0.1009]], "relaxed_in": "r²SCAN", "starting_structure": "a calculated one from the Alexandria database"}, "ground_state": {"method": "r²SCAN", "program": "dft", "energy_above_hull_meV_per_atom": 44, "magnetic_order": "none"}, "notes_on_the_results": {"notes": ["The plasma frequency is 4.03 eV in the ab plane and 5.14 along c, with a root mean square of 4.43. On their own k-mesh, these sums have 0.36 states per eV and atom at the Fermi level.", "The resistivity times λ is 19.9 × 10⁻¹⁶ Ω m² in the ab plane and 14.1 along c, with a harmonic mean of 17.5."]}, "run_times": {"this_property": ["r²SCAN single point with band energies, 18 runs (19 atoms, 112 k-points): from 26 s (bands at 31 k-points) to 3.2 min (bands at 582 k-points) on 16 vCPUs, summing to 32 min.", "BoltzTraP2, band interpolation and Boltzmann transport, 5 runs (19 atoms, 9 bands): from 4 s (31 irreducible k-points) to 13 s (1,248 irreducible k-points) on 4 vCPUs (Intel Xeon), summing to 35 s.", "BoltzTraP2, band interpolation and Boltzmann transport (19 atoms, 9 bands, 3,488 irreducible k-points): 57 s on 32 vCPUs (Intel Xeon).", "Together these used 9.1 vCPU-hours."]}}